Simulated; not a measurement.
{"formula": "Sc3In3ZrSe8", "space_group": "R-3m", "property": "point defect", "of": {"defect": "Sc on Zr's site"}, "method": {"name": "HSE06 supercell at one k-point, with the atoms held where r²SCAN+rVV10 left them after a search in PBEsol, and corrected for its size", "program": "VASP 6.6.1, with our DFT code for the band gap and the permittivities, and pydefect 0.10.1 for the correction", "known_error": "This sort of defect wasn't checked systematically, but donors' levels deeper than 0.1 eV were 0.3 eV from measured ones on average, and anion vacancies' 0.5 eV; those tests had no host whose gap r²SCAN closes."}, "notes": ["Charges from +1 to −1 were calculated, in a supercell of 60 atoms whose images lie 11.7 Å apart. There, at one mean-value k-point, away from Γ, VASP relaxed eight defect structures with PBEsol, and then, with r²SCAN+rVV10, the best at each charge that the defect held. A relaxation stops, often at its first step in the second functional, once it is predicted to gain under 4 meV more in the first or 8 meV in the second, and that gain is counted. One that runs out of steps may have up to 50 meV left. The size correction (after Kumagai and Oba) uses a static permittivity of 26 to 39 by axis, from our DFT code's perturbation theory with r²SCAN. That functional gives this crystal next to no gap, so the permittivity is a rough one, from a coarse k-mesh that avoids the points of high symmetry, and with the response to a field in HSE06.", "Where Sc has a partly filled d or f shell, its levels are less sure, since its structures and spins come from semilocal functionals, and a hybrid too can misplace such a shell.", "A shallow level's depth isn't the hybrid's own, since the model takes its mass and permittivity from the study in r²SCAN."], "caution": "Some of these results are doubtful; see the notes after them.", "values": {"host_band_gap_eV": 0.29, "stable_charges": [0, -1], "transition_levels": [{"charges": "0/-1", "above_valence_band_eV": 0.0, "below_conduction_band_eV": 0.29, "kind": "shallow acceptor"}]}, "structure": {"cell": {"a": 7.719, "c": 22.773}, "sites": [["Sc", "9d", 0.5, 0, 0.5], ["In", "9e", 0.5, 0, 0], ["Zr", "3b", 0, 0, 0.5], ["Se", "6c", 0, 0, 0.2335], ["Se", "18h", 0.1662, 0.8338, 0.568]], "relaxed_in": "r²SCAN+rVV10", "starting_structure": "a calculated one from the Alexandria database"}, "ground_state": {"method": "r²SCAN+rVV10", "program": "our DFT code", "energy_above_hull_meV_per_atom": 26, "magnetic_order": "none"}, "notes_on_the_results": {"notes": ["VASP then ran HSE06 on two of the defect's structures and on the perfect cell, with the atoms held. Those are the states that were stable in r²SCAN or might become so, with any other spin that lay lowest in PBEsol but that neither of the two could hold, and the hybrid hasn't tested any other charge. The valence-band top is the perfect cell's highest level, moved by r²SCAN's step from its k-point to the true top, and the gap of 0.3 eV is HSE06's by our DFT code.", "As the Fermi level rises through the gap, the defect's charge goes from 0 to −1. (0/−1) is shallow: no deeper state of its hole was found, and a hydrogen-like model with a calculated band mass of 0.22 free-electron masses binds it by under 0.01 eV. No positive state was found to be stable in the gap.", "Counting from the valence-band top, the study from r²SCAN+rVV10's energies, in the same gap, has (0/−1) shallow, under 0.01 eV from the valence-band top by a hydrogen-like model.", "At a charge of −1, it has 6 Se at 2.73 Å, where Zr had 6 Se at 2.71 Å.", "In HSE06 some of the charge is in a band at a charge of 0, so that state is left out.", "These further numbers aren't settled. A state at a charge of 0 isn't counted, since some of the charge is in a band. If it is counted, then by HSE06's own states, at 0 and −1, (0/−1) lies 0.48 eV inside the valence band. The energy of so spread a hole depends on the cell. At its one k-point, the perfect crystal's highest filled level lies 0.63 eV below the valence-band top, and the hole gains up to 0.08 eV by exchange with itself.", "With so narrow a gap in r²SCAN the bands are far from parabolic, so the band mass is rough, and so is a shallow level's depth. Only the nearest neighbours are listed, so longer bonds may be left out.", "In r²SCAN+rVV10 the crystal's bands meet or nearly do, so its step to the valence-band top is rough.", "The remaining notes are on the crystal's structure and ground state.", "The ground state's bands, in r²SCAN+rVV10, touch or overlap only slightly, and that functional can close a real gap."]}, "run_times": {"this_property": ["Our DFT code, r²SCAN single point, 2 runs (15 atoms): 10 s (25 k-points) and 17 s (100 k-points) on 4 vCPUs (AMD EPYC).", "Our DFT code, r²SCAN single point (15 atoms, 245 k-points): 9 s on 16 vCPUs (AMD EPYC).", "Our DFT code, r²SCAN single point with band energies, 2 runs (15 atoms, 4×4×4 k-mesh): 11 s (bands at 51 k-points) and 30 s (bands at 249 k-points) on 16 vCPUs (AMD EPYC).", "Our DFT code, r²SCAN single point with band energies, 2 runs (15 atoms, 4×4×4 k-mesh): 16 s (bands at 7 k-points) and 23 s (bands at 17 k-points) on 4 vCPUs (AMD EPYC).", "Our DFT code, HSE06 single point with band energies, 2 runs (15 atoms, 50 k-points): 2.0 min (bands at 1 k-point) and 4.1 min (bands at 3 k-points) on 16 vCPUs.", "Our DFT code, r²SCAN single point with band energies (15 atoms, 4×4×4 k-mesh, bands at 4 k-points): 20 s on 4 vCPUs (Intel Xeon).", "Our DFT code, r²SCAN DFPT permittivity and Born charges with their ground state (15 atoms, 25 k-points): 6.4 min on 16 vCPUs (Intel Xeon).", "Our DFT code, HSE06 DFPT permittivity and Born charges with their ground state (15 atoms, 25 k-points): 63 min on 32 vCPUs (Intel Xeon).", "Our DFT code, r²SCAN DFPT Γ-point phonons with their ground state (15 atoms, 25 k-points): 32 min on 16 vCPUs (Intel Xeon).", "pydefect, finite-size charge corrections, 8 runs: 2 to 3 s each on 4 vCPUs, summing to 22 s.", "Its runs, timed or not, include those on the perfect crystal, and the semilocal search for the defect's structures."]}}